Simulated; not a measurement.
{"formula": "VO(SeO3)·H2O", "space_group": "P-1", "property": "lattice thermal conductivity", "of": {"temperature_K": 300}, "method": {"name": "the phonons' Boltzmann equation with three-phonon, four-phonon and isotope scattering but none by spins, and wave-like tunnelling between branches, on forces from r²SCAN+U+rVV10", "program": "The DFT code, phono3py 4.13 and FourPhonon 1.3, with our own scripts for the force constants", "known_error": "In our tests near 300 K, some in PBEsol, crystals that were too anharmonic for this method or had imaginary modes came out at 0.3 to 4 times the measured value."}, "notes": ["The crystal is taken as perfectly ordered, and any mixing of its elements on one kind of site, as in a solid solution, would usually lower the conductivity, and greatly if their masses differ widely.", "The forces are those of the antiferromagnetic state that was calculated, at 0 K. Heat that the spins carry is left out, and so is their scattering of phonons. That scattering would lower the lattice's part, above all where the spins are disordered. In our test at 300 K, MnF₂, MnO and MnTe, and NiO and Fe₂O₃ with a U, came out at 0.7 to 1.4 times their measured conductivities, but Cr₂O₃ at 3.4 times.", "An element's sites are numbered in the order in which the structure lists them.", "Wavevectors q are in the reciprocal axes of the conventional cell.", "The remaining notes are on the crystal's structure and ground state.", "r²SCAN+U+rVV10 can choose the wrong magnetic order, or give one to a crystal that really has none.", "A U can give moments to a compound with one d electron that really has none, as it does the metal SrVO₃, and VO₂, whose ions really pair."], "caution": "Some of these results are doubtful; see the notes after them.", "structure": {"cell": {"a": 5.815, "b": 6.062, "c": 6.291, "alpha": 93.61, "beta": 101.22, "gamma": 116.16}, "sites": [["V", "2i", 0.2272, 0.2091, 0.1891], ["H", "2i", 0.3122, 0.7974, 0.0496], ["H", "2i", 0.4777, 0.8893, 0.2938], ["Se", "2i", 0.1524, 0.3082, 0.6596], ["O", "2i", 0.1105, 0.4016, 0.2102], ["O", "2i", 0.1271, 0.1111, 0.8584], ["O", "2i", 0.3071, 0.192, 0.5129], ["O", "2i", 0.3611, 0.9201, 0.1787], ["O", "2i", 0.3977, 0.5776, 0.8066]], "relaxed_in": "r²SCAN+U+rVV10 (U = 1 eV on V)", "starting_structure": "a calculated one from the Materials Project"}, "values": {"conductivity_W_per_m_K": null}, "ground_state": {"method": "r²SCAN+U+rVV10", "program": "dft", "energy_above_hull_meV_per_atom": 8, "magnetic_order": "antiferromagnetic", "kind_of_order_is_decided_in_this_method": false}, "notes_on_the_results": {"notes": ["The conductivity isn't settled, since the calculation gives its phonons a mean width of 95.3% of their frequencies, counting none as over 100%, which is too wide for the method, whose limit is 8%. That width may be the method's error, since the crystal has stiff bonds, with phonons up to 3693 cm⁻¹, and where such bonds swing, as in a molecular ion, this method can overstate four-phonon scattering. Without four-phonon scattering, whose calculated rates are unsure once they are so high, the mean width would be 4.7%. The fitted force constants give no imaginary phonon.", "Much of the heat would pass by tunnelling between modes, which this method overestimates in a crystal of weakly bound layers, chains or molecules. The solution itself came to 0.85 W/(m K), as a mean over directions. That and the figures below may be far off, and count as no values. In our tests, crystals that were too anharmonic mostly came out at 0.4 to 0.9 times their measured conductivities, but CuI at 4 times. The force constants were fitted to the forces in 70 randomly displaced supercells, with Born charges found by perturbation theory with PBEsol+U, on the crystal as relaxed in that, with a U of 2.4 eV on V.", "By direction, the solution came to 0.75 W/(m K) along a, 0.98 along b and 0.96 along c, and its principal values are 0.22, 1.08 and 1.27. The lowest lies 39° from the normal to b and c. The lowest isn't settled, since much of it is tunnelling between modes, which this method overestimates across weakly bound layers or chains.", "The heat capacity is 2.55 MJ/(m³ K). In displacements as large as classical thermal motion's, the cubic forces are 17% of the harmonic ones. The strongest bonds set that figure, which says little of a loosely held atom. Over all the modes, most of which carry little heat, the phonons' widths are on average 95.3% of their frequencies, and would be 4.7% without four-phonon scattering. Four-phonon collisions make 95% of the scattering of those that carry the heat.", "Half of the heat is carried by phonons below 56 cm⁻¹, and nine tenths below 866, in a spectrum that reaches 3693 and whose widest gap runs from 1664 to 3468. Half is carried by free paths of over 0.19 nm, in modes that hold 0.46% of the heat capacity. Half is carried by phonons that are faster than 3.2 km/s, and half by those that live longer than 0.07 ps. These medians follow whichever modes still carry the heat, so more scattering can raise them.", "By frequency, in steps of 200 cm⁻¹ from zero, the shares of the heat are 68, 3, 2, 11, 10 and 7%. By branch, counted from the lowest at each wavevector, the first 6 carry 11, 23, 29, 0, 0 and 0%, and the other 48 together 36%.", "These are the 8 modes with the largest shares of the heat on this mesh of 441 wavevectors, each with its number of equivalent wavevectors, its frequency, speed and lifetime, and their joint share: branch 3 at q = (1/9, 0, 0), ×2, 38 cm⁻¹, 5.9 km/s, 0.31 ps, 11.1%; branch 3 at q = (0, 0, 1/7), ×2, 51 cm⁻¹, 6.3 km/s, 0.11 ps, 5.2%; branch 2 at q = (1/9, 0, 0), ×2, 24 cm⁻¹, 3.3 km/s, 0.35 ps, 4.1%; branch 2 at q = (1/9, −1/7, 0), ×2, 27 cm⁻¹, 3.8 km/s, 0.20 ps, 3.5%; branch 2 at q = (2/9, −1/7, 0), ×2, 32 cm⁻¹, 2.8 km/s, 0.49 ps, 3.5%; branch 3 at q = (0, 1/7, 0), ×2, 55 cm⁻¹, 6.0 km/s, 0.07 ps, 2.8%; branch 1 at q = (1/9, 0, 0), ×2, 21 cm⁻¹, 3.0 km/s, 0.21 ps, 1.9%; branch 3 at q = (1/9, −1/7, 0), ×2, 34 cm⁻¹, 3.9 km/s, 0.07 ps, 1.4%. The modes nearest Γ also stand for the longer waves that the mesh misses, so their shares, and those of the lowest frequencies, depend on the mesh. The four-phonon rates are sampled at random, so the lifetime and share of a mode that is scattered mostly that way can be far off.", "It would be the same with one isotope of each element, and the same by relaxation times. Tunnelling between modes gives 98% of it, or 0.84 W/(m K), which is left out of the shares of the heat above. In grains of 100 nm, whose walls scatter every phonon, it is 0.85 W/(m K), or 100% as much. That includes 0.84 W/(m K) of tunnelling, which was calculated again with the walls' scattering added to the modes' widths. Of the heat in those grains, tunnelling aside, half is carried below 56 cm⁻¹ and nine tenths below 866, and the lowest three branches carry 63%. Tunnelling isn't calculated again for the mean value with one isotope of each element, but is held at 0.84 W/(m K). No value is given without four-phonon scattering, since it came out over three times as high or unphysical, as can happen where a mode has almost no three-phonon decay on the mesh.", "By the fitted force constants, the lowest optical mode at Γ is 113 cm⁻¹, with 46% of its kinetic energy on O (27% on O1 and 13% on O5), 27% on Se and 27% on V; and the lowest mode of the waves that double the cell, at q = (1/2, 1/2, 0), is 40 cm⁻¹, moving the atoms mostly along c, with 42% of its kinetic energy on Se, 33% on O (10% on O5) and 24% on V. A mode can be low because its atoms are heavy, so these shares needn't show which atom is held most loosely.", "At 300 K its phonons are strongly damped. Heat then also shifts their frequencies, which is left out, and can change the value by a third or more. The widths and the four-phonon share may be too high, and the conductivity too low, since the crystal has stiff bonds, with phonons up to 3693 cm⁻¹, and where such bonds swing, as in a molecular ion, this method can overstate four-phonon scattering. Hydrogen's zero-point motion is large, and its effect on the force constants is left out. In our test, r²SCAN gave LiH 1.5 times its measured conductivity, and NaH 3 times a pressed pellet's.", "A separate calculation of its harmonic spectrum, by frozen waves, found no imaginary mode at its own wavevectors.", "The remaining notes are on the crystal's structure and ground state.", "The magnetic order is undecided, since the lowest states are too close to rank with confidence.", "The gap depends on the order: in r²SCAN+U+rVV10 and on the same k-points, another state, with a net moment of 1.0 μB per formula unit, has a gap that is 0.19 eV narrower."]}, "run_times": {"this_property": ["Drawing of randomly displaced supercells: 7 s on 4 vCPUs (AMD EPYC).", "r²SCAN+U+rVV10 single point, 74 runs (spin-polarised): from 18 s (108 atoms, 2 k-points) to 1.8 min (180 atoms, 6 k-points) on 16 vCPUs (AMD EPYC), summing to 56 min.", "PBEsol+U single point, 2 runs (36 atoms, 32 k-points, spin-polarised): 10 to 13 s each on 16 vCPUs (AMD EPYC).", "PBEsol+U search for the lowest filling of the orbitals (36 atoms, 8 k-points, spin-polarised, light settings): 23 s on 4 vCPUs (AMD EPYC).", "PBEsol+U relaxation, 2 runs (36 atoms, spin-polarised): 35 s (108 k-points, 2 steps) and 45 s (32 k-points, 13 steps) on 16 vCPUs (AMD EPYC).", "PBEsol+U single point with band energies, 3 runs (36 atoms, 108 k-points, spin-polarised): from 35 s (bands at 45 k-points) to 45 s (bands at 107 k-points) on 16 vCPUs (AMD EPYC), summing to 2.0 min.", "PBEsol+U DFPT permittivity and Born charges with their ground state (36 atoms, 48 k-points, further k-points of its own for the field's response, spin-polarised): 89 s on 16 vCPUs (AMD EPYC).", "phono3py and FourPhonon, phonon Boltzmann transport with three-phonon scattering and randomly sampled four-phonon processes, after a fit of force constants to given forces (18 atoms, 441 three-phonon q-points): 16 min on 16 vCPUs (AMD EPYC).", "Together these used 21 vCPU-hours."]}}